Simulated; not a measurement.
{"formula": "Ba2Gd2O5", "space_group": "P4mm", "property": "Mössbauer parameters", "of": {"nucleus": "155Gd"}, "method": {"name": "r²SCAN", "program": "dft", "known_error": "In our tests its isomer shifts missed 17 measured ones by 0.02 mm/s on average, of a range of 0.7."}, "notes": ["The parameters are for atoms at rest. Velocities are for the γ ray of 86.5 keV. The coupling is eQVzz, for the ground level's tabulated quadrupole moment Q of +1270 mb (Stone, IAEA, INDC(NDS)-0833, 2021). A site's number counts its element's sites in the structure's order.", "The isomer shift is against a source in SmPd₃, from the density at the nucleus by a straight line that is fitted to the measured shifts of 17 sites. Thirteen of those sites are in closely related silicides, and none is in an oxide. In our tests on three metals, Vzz was 0.4 to 1.6 times the measured one.", "Spin–orbit coupling is left out, which can move the gradients at and beside Gd. In our tests it moved some heavy elements' by next to nothing, and Bi's in Bi₂Se₃ by over half.", "The gradients are those of the magnetic state, whose order, uneven filling of the orbitals or slight distortion can give a site a gradient or an asymmetry that the structure's symmetry forbids.", "The remaining notes are on the crystal's structure and ground state.", "The gap in r²SCAN is typically 20 to 30% too narrow, by our tests.", "r²SCAN can choose the wrong magnetic order, or give one to a crystal that really has none."], "caution": "The crystal's structure or ground state is in some doubt; see the notes after the results.", "values": {"sites": {"Gd1": {"isomer_shift_mm_per_s": 0.35, "quadrupole_coupling_mm_per_s": 20.9, "Vzz_1e21_V_per_m2": 47.5, "asymmetry": 0, "Vzz_axis": "along c (towards a neighbouring O)"}, "Gd2": {"isomer_shift_mm_per_s": 0.43, "quadrupole_coupling_mm_per_s": 8.49, "Vzz_1e21_V_per_m2": 19.3, "asymmetry": 0, "Vzz_axis": "along c (towards a neighbouring O)"}}, "mean_isomer_shift_mm_per_s": 0.39}, "structure": {"cell": {"a": 4.452, "c": 8.591}, "sites": [["Ba", "1a", 0, 0, 0], ["Ba", "1a", 0, 0, 0.4594], ["Gd", "1b", 0.5, 0.5, 0.1974], ["Gd", "1b", 0.5, 0.5, 0.6958], ["O", "1b", 0.5, 0.5, 0.9467], ["O", "2c", 0.5, 0, 0.2131], ["O", "2c", 0.5, 0, 0.6284]], "relaxed_in": "r²SCAN", "starting_structure": "a calculated one from the Alexandria database"}, "ground_state": {"method": "r²SCAN", "program": "dft", "energy_above_hull_meV_per_atom": 105, "magnetic_order": "antiferromagnetic"}, "notes_on_the_results": {"notes": ["No hyperfine field is given, since in our tests at Eu and Gd its contact part was 3 to 8 times the whole measured field.", "The remaining notes are on the crystal's structure and ground state.", "Another structure of this formula, one built by analogy in space group Pbam, lies 55 meV per atom below the crystal."]}, "run_times": {"this_property": ["r²SCAN single point with electric field gradients (18 atoms, 108 k-points, spin-polarised): 38 s on 4 vCPUs (AMD EPYC)."]}}